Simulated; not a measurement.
{"formula": "Cu2MoTe4", "space_group": "I-42m", "property": "large polarons", "method": {"name": "r²SCAN+rVV10, by Fröhlich's model and Feynman's solution of it, from the band masses, the Born charges and the vibrations at Γ, with the response to a field in r²SCAN", "program": "dft", "known_error": "In our tests on six simple semiconductors and halides, the electrons' coupling lay within 20% of the value that follows from measurements in five (listed by Devreese, arXiv:cond-mat/0004497) and was half of it in CuCl (whose measured phonon we took from memory), and holes, edges of d or f bands and compounds of Pb, Bi or Po weren't tested."}, "notes": ["Spin–orbit coupling is left out. Where an edge is made of the levels of Te, other than s levels, it can change that carrier's mass severalfold, and the other values change with the mass.", "Masses are in electron masses, at the polar phonons' energy from each band edge, and α is the Fröhlich coupling. The model leaves out short-range forces, which can trap a carrier whatever its α.", "Here k is in the reciprocal vectors of the cell that is given.", "The remaining notes are on the crystal's structure and ground state.", "r²SCAN+rVV10 puts Cu's and Ag's filled d levels too high, so such a compound's gap is typically 0.6 to 1.1 eV too narrow, and can close."], "caution": "Some of these results are doubtful; see the notes after them.", "structure": {"cell": {"a": 5.726, "c": 11.769}, "sites": [["Cu", "4c", 0, 0.5, 0], ["Mo", "2a", 0, 0, 0], ["Te", "8i", 0.2514, 0.2514, 0.1331]], "relaxed_in": "r²SCAN+rVV10", "starting_structure": "a guess, made by putting other elements into a structure that a learned potential had relaxed, and scaling its cell"}, "values": {"electron_frohlich_coupling": null, "electron_polaron_binding_meV": null, "electron_polaron_mass_m_e": null, "hole_frohlich_coupling": 0.072, "hole_polaron_binding_meV": 1.2, "hole_polaron_mass_m_e": 0.44, "mean_longitudinal_polar_phonon_meV": 16}, "ground_state": {"method": "r²SCAN+rVV10", "program": "dft", "energy_above_hull_meV_per_atom": 53, "magnetic_order": "none"}, "notes_on_the_results": {"notes": ["ε∞ is 12.26 and ε₀ is 12.8, and 1/ε∞ − 1/ε₀, as a mean over directions, is 0.00356. The longitudinal polar modes that screen most lie between 9 and 34 meV. One mean stands for them only roughly.", "Electrons, at the zone-boundary point k = (0, 0, 1): the conductivity mass is 0.79, and α uses ⟨√m⟩² = 0.78. Summed over the polar modes, α is 0.10, and with a mean phonon of 16 meV the length √(ħ/2mω) is 17.4 Å. The polaron is bound by 1.5 meV, and its mass is 0.81. None of these numbers for the electrons counts as a value, since in r²SCAN+rVV10 another valley at a point near k = (0, 0, 0.34), or a flat stretch of the band, lies within 0.05 eV of their edge, and the model leaves that out.", "Holes, at the zone-boundary point k = (0.5, 0.5, 0): the conductivity mass is 0.44, and α uses ⟨√m⟩² = 0.45, over 2 bands. Summed over the polar modes, α is 0.07, and with a mean phonon of 16 meV the length √(ħ/2mω) is 22.9 Å. The polaron is bound by 1.2 meV, and its mass is 0.44. By direction and band, the masses run from about 0.23 to 1.1 or more, so one mass stands for them only roughly. At 0.27 Å⁻¹ from this edge the band is still within 0.05 eV of it, where even the heaviest fitted mass would put it 0.25 eV away. So the band is flatter along that way than the model takes it to be, or has another valley there, and these carriers' values are rough.", "With so narrow a calculated gap, ε∞ and a light band's mass can be far off, and the polarons' values with them."]}, "run_times": {"this_property": ["r²SCAN+rVV10 finite-difference Γ-point phonons with their ground state (7 atoms, 200 k-points): 50 s on 16 vCPUs (AMD EPYC).", "r²SCAN DFPT permittivity and Born charges with their ground state (7 atoms, 200 k-points, further k-points of its own for the field's response): 16 s on 16 vCPUs (AMD EPYC).", "r²SCAN+rVV10 single point with band energies, 5 runs (7 atoms, 147 k-points): from 13 s (bands at 6 k-points) to 30 s (bands at 49 k-points) on 4 vCPUs (Intel Xeon), summing to 96 s.", "Together these used 24 vCPU-minutes."]}}